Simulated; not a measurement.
{"material": "PdCu on 6H-SiC(000-1)", "family": "contacts to silicon carbide", "design": {"semiconductor": "6H-SiC", "face": "(000-1)", "contact": "PdCu"}, "name": "PdCu on 6H-SiC(000-1)", "semiconductor": "6H-SiC", "semiconductor_face": "(000-1)", "contact": "PdCu", "contact_structure": "relaxed from COD 9008813", "contact_space_group": "Pm-3m", "spin": "none, so any magnetic order is left out", "terminating_element": null, "segregated_element": null, "method": "Periodic cells of alternating semiconductor and contact, each with two interfaces and its own orientation of the contact, which takes the strain. The learned potential PET-MAD chose each cell's endings and arrangement. Our DFT code then relaxed all but the semiconductor's middle in r²SCAN (PAW, 480 eV). A barrier joins r²SCAN's Fermi level to the bulk's HSE06 band edges through the electrostatic potential in that middle, with spin–orbit coupling in the valence edge. It is the named face's, and the interface energy is the mean of that face's and the opposite one's. The interface energy is against the bulk semiconductor and the strained contact, whose strain energy is the learned potential's, at the chemical potentials given, which are in the middle of any range that is left free, and against the pure element for any added atoms. That with no reservoir has each cell at the potentials that favour it least, of those that the two crystals allow. A relaxation has settled once its forces are under 0.12 eV/Å and the next step promises under 0.03 eV, or once they are under 0.35 eV/Å and two steps have gained under 0.03 eV.", "check_against_measurements": {"summary": "This method failed its comparison with measurements on such contacts. Against 8 published barriers of cleanly laid or reacted contacts on bare 6H-SiC, it was 0.39 eV off (root mean square), and 0.18 eV too high on average. Seven more, on oxygen-covered 3C-SiC, were 0.71 eV too low. Over all 15, the difference between two contacts was 0.51 eV off, which is worse than the 0.41 eV of predicting none, and had the right sign in only 12 of 23 pairs that differ by 0.2 eV or more. Most compounds, and interface energies, are unchecked. The calculated gaps are 0.11 to 0.14 eV under the measured ones in Hara's thesis (Kyoto University). So these values are this method's, and aren't known to be a real contact's.", "properties": {}}, "notes": ["with one cell, the barrier is that of the arrangement found, and another search could give a different one", "on this polar face the barrier is rough, as the potential's slope in the semiconductor's middle is followed in a straight line to the face", "every interface is clean and at 0 K; the search lets the outer 3 to 4 Å of each crystal mix, which for a reactive metal can take up most or all of the contact, as that may be only 11 Å thick", "the search is short and can miss the lowest arrangement, and the barriers have no image lowering or band bending", "the k-mesh is shifted to leave out the zone's centre, so states at a band's very edge aren't sampled; a negative barrier means that the Fermi level lies in the band, and its size is rough", "VASP supplied the band edges' small steps from the k-mesh to the true extrema, and the spin–orbit shift", "the search could add or remove outer atoms, so the element that meets the contact needn't be the one that usually ends this face"], "electron_barrier_eV": 1.82, "hole_barrier_eV": 1.08, "hse06_band_gap_eV": 2.91, "interface_energy_J_per_m2": 1.02, "interface_energy_with_no_reservoir_J_per_m2": 1.57, "values_are": "means over the cells", "cells_without_a_result": 0, "barrier_standard_error_eV": 0.27, "barrier_standard_error_is": "from the 0.27 eV by which such a contact's cells usually scatter", "chemical_potentials_against_the_elements_eV": {"Si": -0.36, "C": -0.36, "Pd": -0.13, "Cu": -0.13}, "cells": [{"contact_face": "(111)", "contact_strains_percent": [-3.4, -3.4], "area_angstrom2": 57.4, "formula": "C56Cu28Pd34Si65", "electron_barrier_eV": 1.82, "hole_barrier_eV": 1.08, "interface_energy_J_per_m2": 1.02, "rough_electron_barrier_at_the_opposite_face_eV": 1.28, "k_mesh": [4, 4, 1], "largest_force_eV_per_angstrom": 0.069, "relaxation_settled": true, "thickest_mixed_layer_angstrom": 1.3, "contact_atoms": 62, "contact_atoms_over_3.6_angstrom_from_the_semiconductors": 39, "structure_from_the_learned_potential": {"lattice_angstrom": [[6.153, 5.329, 0.0], [-7.692, 2.664, 0.0], [-3.321, 1.886, 37.153]], "species": ["Cu", "Cu", "Cu", "Cu", "Pd", "Pd", "Pd", "Pd", "Cu", "Cu", "Cu", "Cu", "Pd", "Pd", "Pd", "Pd", "Si", "Si", "Si", "Si", "Si", "Si", "Si", "Si", "Si", "C", "C", "C", "C", "C", "C", "C", "Si", "Si", "Si", "Si", "Si", "Si", "Si", "C", "C", "C", "C", "C", "C", "C", "Si", "Si", "Si", "Si", "Si", "Si", "Si", "C", "C", "C", "C", "C", "C", "C", "Si", "Si", "Si", "Si", "Si", "Si", "Si", "C", "C", "C", "C", "C", "C", "C", "Si", "Si", "Si", "Si", "Si", "Si", "Si", "C", "C", "C", "C", "C", "C", "C", "Si", "Si", "Si", "Si", "Si", "Si", "Si", "C", "C", "C", "C", "C", "C", "C", "Si", "Si", "Si", "Si", "Si", "Si", "Si", "C", "C", "C", "C", "C", "C", "C", "Si", "Si", "Si", "Si", "Si", "Si", "Si", "C", "C", "C", "C", "C", "C", "C", "Si", "Si", "Si", "Si", "Si", "Pd", "Pd", "Si", "Pd", "Si", "Pd", "Pd", "Pd", "Cu", "Cu", "Cu", "Cu", "Pd", "Pd", "Pd", "Pd", "Cu", "Cu", "Cu", "Cu", "Pd", "Pd", "Pd", "Pd", "Cu", "Cu", "Cu", "Cu", "Pd", "Pd", "Pd", "Pd", "Cu", "Cu", "Cu", "Cu", "Pd", "Pd", "Pd", "Pd", "Cu", "Cu", "Cu", "Cu", "Pd", "Pd", "Pd", "Pd"], "cartesian_positions_angstrom": [[2.5, 2.319, -15.788], [5.565, 4.998, -15.788], [-1.601, 3.967, -15.474], [-4.665, 1.257, -15.301], [0.844, 3.996, -14.788], [-2.055, 1.561, -14.851], [-6.396, 3.257, -14.414], [-3.174, 5.774, -14.51], [-0.698, 6.103, -14.077], [-3.801, 3.354, -14.063], [2.89, 4.958, -13.606], [-0.002, 2.13, -12.769], [-1.638, 4.112, -12.776], [2.537, 2.445, -12.727], [5.257, 5.06, -12.712], [-5.018, 1.654, -12.575], [0.738, 4.558, -12.554], [-2.425, 1.746, -12.59], [-4.643, 4.472, -10.475], [4.651, 4.49, -10.468], [-1.536, 4.408, -10.435], [-0.01, 1.768, -10.411], [0.051, 7.097, -10.42], [1.504, 4.436, -10.332], [-3.089, 1.777, -10.32], [-1.517, 6.211, -9.834], [3.097, 3.583, -9.817], [-6.153, 3.55, -9.794], [-0.019, 3.529, -9.715], [-3.112, 3.576, -9.79], [1.547, 6.204, -9.695], [-1.534, 0.895, -9.717], [-1.532, 6.22, -7.908], [-6.151, 3.553, -7.889], [3.085, 3.562, -7.893], [-0.008, 3.543, -7.847], [-3.086, 3.563, -7.884], [1.538, 6.215, -7.826], [-1.538, 0.89, -7.846], [1.548, 2.664, -7.26], [-3.072, 5.339, -7.271], [-0.009, 5.328, -7.243], [-1.531, 7.99, -7.258], [-4.616, 2.672, -7.247], [-1.552, 2.669, -7.237], [3.081, 5.324, -7.234], [-4.614, 2.67, -5.35], [-3.074, 5.333, -5.362], [-1.543, 2.666, -5.346], [-0.004, 5.329, -5.349], [0.005, -0.002, -5.356], [1.544, 2.664, -5.357], [3.079, 5.326, -5.343], [-6.153, 3.554, -4.721], [3.08, 3.55, -4.72], [-3.078, 3.558, -4.72], [-1.539, 6.218, -4.721], [-1.535, 0.887, -4.72], [0.002, 3.551, -4.722], [1.538, 6.219, -4.721], [-6.153, 3.553, -2.831], [3.077, 3.553, -2.831], [-3.077, 3.553, -2.831], [-1.538, 6.217, -2.831], [-1.538, 0.888, -2.831], [0.0, 3.553, -2.831], [1.538, 6.217, -2.831], [0.0, 1.776, -2.204], [1.538, 4.441, -2.204], [-4.615, 4.441, -2.204], [4.615, 4.441, -2.204], [-3.077, 1.776, -2.204], [-1.538, 4.441, -2.204], [0.0, 7.105, -2.204], [0.0, 1.776, -0.317], [1.538, 4.441, -0.317], [-4.615, 4.441, -0.317], [4.615, 4.441, -0.317], [-3.077, 1.776, -0.317], [-1.538, 4.441, -0.317], [0.0, 7.105, -0.317], [-4.615, 2.664, 0.307], [-3.077, 5.329, 0.307], [-1.538, 2.664, 0.307], [0.0, 5.329, 0.307], [0.0, 0.0, 0.307], [1.538, 2.664, 0.307], [3.077, 5.329, 0.307], [-4.615, 2.664, 2.2], [-3.077, 5.329, 2.2], [-1.538, 2.664, 2.2], [0.0, 5.329, 2.2], [0.0, 0.0, 2.2], [1.538, 2.664, 2.2], [3.077, 5.329, 2.2], [0.0, 1.776, 2.831], [1.538, 4.441, 2.831], [-4.615, 4.441, 2.831], [4.615, 4.441, 2.831], [-3.077, 1.776, 2.831], [-1.538, 4.441, 2.831], [0.0, 7.105, 2.831], [-0.002, 1.774, 4.722], [1.545, 4.442, 4.736], [-4.628, 4.448, 4.713], [4.61, 4.433, 4.732], [-3.078, 1.759, 4.723], [-1.533, 4.448, 4.71], [0.013, 7.103, 4.734], [-6.157, 3.548, 5.347], [3.074, 3.544, 5.363], [-3.081, 3.552, 5.283], [-1.527, 6.222, 5.362], [-1.532, 0.878, 5.346], [-0.005, 3.56, 5.332], [1.541, 6.213, 5.402], [-3.074, 3.555, 7.131], [0.012, 3.538, 7.226], [-1.519, 6.232, 7.26], [-6.166, 3.587, 7.249], [-1.562, 0.852, 7.249], [3.042, 3.558, 7.304], [1.572, 6.194, 7.354], [-1.572, 2.651, 7.766], [-3.057, 5.314, 7.789], [1.504, 2.657, 7.848], [-4.604, 2.702, 7.831], [3.105, 5.307, 7.892], [0.013, 0.012, 7.904], [-0.011, 5.318, 7.934], [-1.6, 2.914, 9.608], [-4.318, 3.094, 9.622], [-2.949, 5.062, 9.64], [-0.238, 4.933, 9.796], [-0.058, 0.242, 9.823], [0.903, 2.542, 9.984], [3.656, 4.856, 10.007], [-3.641, 1.399, 11.059], [-1.704, 6.28, 11.217], [2.916, 2.817, 11.334], [-5.748, 3.041, 11.445], [1.311, 4.756, 11.589], [-1.326, 1.676, 11.538], [-3.211, 3.798, 12.349], [3.899, 4.798, 12.566], [0.854, 2.391, 12.659], [0.047, 6.354, 13.045], [-0.896, 4.02, 13.282], [-3.641, 1.49, 13.396], [-0.051, 0.197, 13.56], [-4.605, 5.43, 13.689], [1.422, 4.65, 14.393], [-2.205, 5.885, 14.269], [-5.355, 3.12, 14.28], [-1.503, 1.957, 14.58], [-0.047, 6.42, 15.519], [3.847, 4.957, 15.194], [-3.128, 3.75, 15.296], [0.867, 2.321, 15.25], [-3.783, 1.443, 16.066], [-0.109, 0.245, 16.298], [-0.74, 4.077, 15.988], [3.043, 2.875, 16.379], [-2.254, 5.88, 16.98], [1.436, 4.686, 17.145], [-5.368, 3.212, 16.98], [-1.629, 2.046, 17.194], [-0.102, 6.489, 18.197], [3.859, 5.013, 17.794], [-3.209, 3.842, 18.076], [0.789, 2.35, 17.834], [2.927, 2.994, 18.976], [-0.78, 4.132, 18.758], [-0.157, 0.318, 18.961], [-3.825, 1.476, 18.764], [-2.321, 5.955, 19.578], [1.34, 4.811, 19.97], [-5.416, 3.268, 19.565], [-1.706, 2.124, 20.017], [0.724, 2.393, 20.502], [-3.287, 3.943, 20.682], [3.823, 5.089, 20.499], [-0.248, 6.64, 20.826]]}, "structure_relaxed_in_r2scan": {"lattice_angstrom": [[6.153, 5.329, 0.0], [-7.692, 2.664, 0.0], [-3.275, 1.841, 37.127]], "species": ["Cu", "Cu", "Cu", "Cu", "Pd", "Pd", "Pd", "Pd", "Cu", "Cu", "Cu", "Cu", "Pd", "Pd", "Pd", "Pd", "Si", "Si", "Si", "Si", "Si", "Si", "Si", "Si", "Si", "C", "C", "C", "C", "C", "C", "C", "Si", "Si", "Si", "Si", "Si", "Si", "Si", "C", "C", "C", "C", "C", "C", "C", "Si", "Si", "Si", "Si", "Si", "Si", "Si", "C", "C", "C", "C", "C", "C", "C", "Si", "Si", "Si", "Si", "Si", "Si", "Si", "C", "C", "C", "C", "C", "C", "C", "Si", "Si", "Si", "Si", "Si", "Si", "Si", "C", "C", "C", "C", "C", "C", "C", "Si", "Si", "Si", "Si", "Si", "Si", "Si", "C", "C", "C", "C", "C", "C", "C", "Si", "Si", "Si", "Si", "Si", "Si", "Si", "C", "C", "C", "C", "C", "C", "C", "Si", "Si", "Si", "Si", "Si", "Si", "Si", "C", "C", "C", "C", "C", "C", "C", "Si", "Si", "Si", "Si", "Si", "Pd", "Pd", "Si", "Pd", "Si", "Pd", "Pd", "Pd", "Cu", "Cu", "Cu", "Cu", "Pd", "Pd", "Pd", "Pd", "Cu", "Cu", "Cu", "Cu", "Pd", "Pd", "Pd", "Pd", "Cu", "Cu", "Cu", "Cu", "Pd", "Pd", "Pd", "Pd", "Cu", "Cu", "Cu", "Cu", "Pd", "Pd", "Pd", "Pd", "Cu", "Cu", "Cu", "Cu", "Pd", "Pd", "Pd", "Pd"], "cartesian_positions_angstrom": [[2.468, 2.322, -15.744], [5.548, 5.01, -15.733], [-1.58, 3.937, -15.489], [-4.659, 1.235, -15.315], [0.846, 4.021, -14.789], [-2.094, 1.56, -14.855], [-6.346, 3.196, -14.381], [-3.152, 5.733, -14.518], [-0.683, 6.081, -14.038], [-3.794, 3.33, -14.038], [2.899, 4.932, -13.623], [0.026, 2.078, -12.756], [-1.655, 4.085, -12.782], [2.554, 2.425, -12.733], [5.254, 5.017, -12.719], [-4.958, 1.584, -12.566], [0.722, 4.468, -12.547], [-2.366, 1.7, -12.596], [-4.655, 4.474, -10.48], [4.644, 4.498, -10.467], [-1.539, 4.418, -10.437], [0.0, 1.777, -10.405], [0.045, 7.111, -10.429], [1.494, 4.446, -10.321], [-3.091, 1.784, -10.319], [-1.52, 6.219, -9.84], [3.09, 3.588, -9.822], [-6.155, 3.55, -9.786], [-0.023, 3.534, -9.711], [-3.114, 3.58, -9.798], [1.542, 6.213, -9.698], [-1.538, 0.908, -9.725], [-1.531, 6.225, -7.907], [-6.153, 3.555, -7.884], [3.084, 3.567, -7.894], [-0.009, 3.548, -7.848], [-3.09, 3.569, -7.886], [1.538, 6.223, -7.829], [-1.542, 0.898, -7.85], [1.547, 2.668, -7.257], [-3.073, 5.344, -7.272], [-0.008, 5.334, -7.244], [-1.537, 7.996, -7.257], [-4.617, 2.677, -7.242], [-1.555, 2.675, -7.238], [3.079, 5.329, -7.235], [-4.615, 2.673, -5.348], [-3.075, 5.336, -5.361], [-1.545, 2.67, -5.347], [-0.005, 5.333, -5.349], [0.002, 0.001, -5.355], [1.543, 2.666, -5.356], [3.078, 5.328, -5.344], [-6.155, 3.556, -4.723], [3.078, 3.553, -4.722], [-3.078, 3.561, -4.722], [-1.54, 6.22, -4.723], [-1.537, 0.891, -4.722], [0.001, 3.554, -4.725], [1.538, 6.221, -4.722], [-6.153, 3.553, -2.831], [3.077, 3.553, -2.831], [-3.077, 3.553, -2.831], [-1.538, 6.217, -2.831], [-1.538, 0.888, -2.831], [0.0, 3.553, -2.831], [1.538, 6.217, -2.831], [0.0, 1.776, -2.204], [1.538, 4.441, -2.204], [-4.615, 4.441, -2.204], [4.615, 4.441, -2.204], [-3.077, 1.776, -2.204], [-1.538, 4.441, -2.204], [0.0, 7.105, -2.204], [0.0, 1.776, -0.317], [1.538, 4.441, -0.317], [-4.615, 4.441, -0.317], [4.615, 4.441, -0.317], [-3.077, 1.776, -0.317], [-1.538, 4.441, -0.317], [0.0, 7.105, -0.317], [-4.615, 2.664, 0.307], [-3.077, 5.329, 0.307], [-1.538, 2.664, 0.307], [0.0, 5.329, 0.307], [0.0, 0.0, 0.307], [1.538, 2.664, 0.307], [3.077, 5.329, 0.307], [-4.615, 2.664, 2.2], [-3.077, 5.329, 2.2], [-1.538, 2.664, 2.2], [0.0, 5.329, 2.2], [0.0, 0.0, 2.2], [1.538, 2.664, 2.2], [3.077, 5.329, 2.2], [0.0, 1.776, 2.831], [1.538, 4.441, 2.831], [-4.615, 4.441, 2.831], [4.615, 4.441, 2.831], [-3.077, 1.776, 2.831], [-1.538, 4.441, 2.831], [0.0, 7.105, 2.831], [-0.0, 1.777, 4.72], [1.543, 4.445, 4.733], [-4.628, 4.448, 4.711], [4.612, 4.438, 4.729], [-3.078, 1.761, 4.722], [-1.534, 4.451, 4.71], [0.008, 7.105, 4.732], [-6.157, 3.549, 5.345], [3.074, 3.546, 5.359], [-3.081, 3.553, 5.283], [-1.53, 6.224, 5.363], [-1.53, 0.884, 5.344], [-0.006, 3.565, 5.334], [1.538, 6.216, 5.397], [-3.075, 3.554, 7.123], [0.011, 3.545, 7.221], [-1.521, 6.236, 7.258], [-6.166, 3.586, 7.241], [-1.556, 0.859, 7.242], [3.048, 3.558, 7.288], [1.571, 6.194, 7.338], [-1.572, 2.655, 7.765], [-3.059, 5.31, 7.794], [1.505, 2.66, 7.836], [-4.603, 2.706, 7.833], [3.11, 5.309, 7.874], [0.016, 0.015, 7.91], [-0.011, 5.325, 7.937], [-1.571, 2.921, 9.598], [-4.325, 3.081, 9.619], [-2.897, 5.031, 9.625], [-0.229, 4.946, 9.798], [-0.07, 0.249, 9.806], [0.924, 2.574, 9.982], [3.598, 4.854, 10.005], [-3.635, 1.41, 11.091], [-1.756, 6.302, 11.218], [2.953, 2.809, 11.294], [-5.777, 3.035, 11.418], [1.301, 4.764, 11.62], [-1.315, 1.682, 11.533], [-3.217, 3.788, 12.393], [3.876, 4.848, 12.584], [0.851, 2.384, 12.674], [0.018, 6.371, 13.013], [-0.895, 4.021, 13.289], [-3.67, 1.5, 13.425], [-0.063, 0.206, 13.547], [-4.613, 5.458, 13.646], [1.416, 4.662, 14.392], [-2.219, 5.893, 14.281], [-5.379, 3.154, 14.275], [-1.508, 1.962, 14.578], [-0.047, 6.426, 15.486], [3.825, 4.975, 15.198], [-3.142, 3.75, 15.258], [0.853, 2.352, 15.261], [-3.804, 1.462, 16.107], [-0.11, 0.244, 16.258], [-0.777, 4.099, 16.012], [3.059, 2.87, 16.352], [-2.257, 5.91, 16.998], [1.44, 4.657, 17.105], [-5.388, 3.234, 16.979], [-1.62, 2.03, 17.177], [-0.068, 6.47, 18.162], [3.834, 5.015, 17.815], [-3.192, 3.83, 18.027], [0.776, 2.352, 17.867], [2.949, 2.956, 18.951], [-0.785, 4.135, 18.775], [-0.142, 0.274, 18.921], [-3.819, 1.492, 18.786], [-2.323, 5.936, 19.605], [1.379, 4.772, 19.919], [-5.42, 3.255, 19.572], [-1.666, 2.084, 19.985], [0.737, 2.376, 20.525], [-3.253, 3.877, 20.667], [3.838, 5.078, 20.52], [-0.205, 6.581, 20.796]]}}], "notes_on_the_results": {"notes": ["the search could add or remove atoms at the chemical potentials given, as if from a reservoir, and the interface energy includes what that gained; had the two crystals been their only source, with pure elements left over, the same cells would give 1.57 J/m², or less if those elements reacted in turn"]}, "run_times": ["structure search with the learned potential PET-MAD (183 atoms): 993 s on 16 vCPUs (AMD EPYC).", "r²SCAN relaxation in our DFT code (183 atoms): 181 s on 16 vCPUs (Intel Xeon).", "r²SCAN single point in our DFT code (183 atoms): 2,248 s on 16 vCPUs (Intel Xeon)."]}